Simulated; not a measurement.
{"formula": "Cs2PdAs2", "space_group": "Cmcm", "property": "orbital make-up of the electronic states", "method": {"name": "r²SCAN+rVV10, with Löwdin's projections of the states", "program": "our DFT code", "known_error": "In our tests on 61 crystals, our DFT code and VASP agreed within 0.05 eV on a centre and 1 point on a share nine times in ten, but another choice of orbitals often changes a share by 10 to 60% of itself, and typically moves a centre by 0.1 eV, or by 0.3 for an early metal's d and 0.7 for a metal's p."}, "notes": ["Our DFT code projects the states on free atoms' orbitals, made orthogonal by Löwdin's method, and our own script averages over energy, so counts and shares are approximate.", "A shell's centre is the mean energy of the middle 80% of its filled states, over all its element's atoms, and its marks are the means around their 10% and 90% points. Its count includes its share of the bonds, so a formally empty shell has one too.", "Energies are from the valence-band top, and states are counted down to −12 eV, or −17 for Cs 5p, As 4s and As 4p. A shell may have gaps between its marks, so its centre is a mean and needn't be a level. Weight in a distant band can pull a mark far out, and the centre too.", "The shares of the highest filled and the lowest empty state are means over any states that are degenerate with them. Those within 0.3 eV can differ, since a flatter band nearby can outweigh that state.", "The rest of the states lies in shells that aren't named, such as most elements' outer s, or in no orbital, as between the atoms. Most metals' empty p shells aren't projected on, so their neighbours' counts and shares take in part of that weight.", "The empty d shell of Cs isn't projected on, so the other atoms' shares take in part of that weight.", "These states are calculated without spin–orbit coupling, which would split Cs 5p."], "caution": "The crystal's structure or ground state is in some doubt; see the notes after the results.", "values": {"filled_shells": {"Cs 5p": {"electrons_per_atom": 5.9, "centre_eV": -9.55, "lower_mark_eV": -10.1, "upper_mark_eV": -9.0}, "Pd 4d": {"electrons_per_atom": 9.3, "centre_eV": -2.29, "lower_mark_eV": -3.9, "upper_mark_eV": -0.8}, "As 4s": {"electrons_per_atom": 1.7, "centre_eV": -10.32, "lower_mark_eV": -12.5, "upper_mark_eV": -6.3}, "As 4p": {"electrons_per_atom": 3.9, "centre_eV": -2.24, "lower_mark_eV": -5.6, "upper_mark_eV": -0.4}}, "shares_within_0.3_eV_of_the_valence_band_top_percent": {"As 4p": 52, "Pd 4d": 39, "the rest": 9}, "shares_within_0.3_eV_of_the_conduction_band_bottom_percent": {"As 4p": 66, "Pd 4d": 9, "the rest": 24}, "shares_of_the_highest_filled_state_percent": {"Pd 4d": 67, "As 4p": 23, "the rest": 9}, "shares_of_the_lowest_empty_state_percent": {"As 4p": 65, "Pd 4d": 7, "the rest": 27}}, "structure": {"cell": {"a": 6.997, "b": 14.956, "c": 6.332}, "sites": [["Cs", "4c", 0, 0.2081, 0.25], ["Cs", "4c", 0, 0.5893, 0.25], ["Pd", "4a", 0, 0, 0], ["As", "8g", 0.1714, 0.8979, 0.25]], "relaxed_in": "r²SCAN+rVV10", "starting_structure": "a calculated one from the Materials Project"}, "ground_state": {"method": "r²SCAN+rVV10", "program": "our DFT code", "energy_above_hull_meV_per_atom": 0, "magnetic_order": "none"}, "notes_on_the_results": {"notes": ["The highest energy at which Cs 5p holds most of the states is −9.03 eV, with no empty range between that and the next filled states.", "The remaining notes are on the crystal's structure and ground state.", "At its size, the gap in r²SCAN+rVV10 is typically 20 to 40% too narrow, by our tests, and can be under half the real one."]}, "run_times": {"this_property": ["Our DFT code, r²SCAN+rVV10 single point with density of states (10 atoms, 4×4×4 k-mesh, 9×9×9 k-mesh for the density of states): 23 s on 16 vCPUs (AMD EPYC)."]}}